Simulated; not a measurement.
{"formula": "Al4CO4", "space_group": "Cmc2_1", "property": "point defect", "of": {"defect": "Si on Al's site", "site": ["Al", "8b", 0.2288, 0.3359, 0.7904]}, "method": {"name": "HSE06 supercell at one k-point, with the atoms held where r²SCAN left them after a search in PBEsol, and corrected for its size", "program": "VASP 6.6.1, with our DFT code for the band gap and the permittivities, and pydefect 0.10.1 for the correction", "known_error": "Twenty donors' levels were 0.13 eV from measured ones on average, but the eight deeper than 0.1 eV were 0.3 off and the worst 1.2."}, "notes": ["Charges from +1 to −1 were calculated, in a supercell of 72 atoms whose images lie 10.3 Å apart. There, at one mean-value k-point, away from Γ, VASP relaxed twelve defect structures with PBEsol, and then, with r²SCAN, the best at each charge that the defect held. A relaxation stops, often at its first step in the second functional, once it is predicted to gain under 4 meV more in the first or 8 meV in the second, and that gain is counted. One that runs out of steps may have up to 50 meV left. The size correction (after Kumagai and Oba) uses a static permittivity of 5.7 to 6.3 by axis. Of three sites it is on the one that is lowest at a charge of +1, by 0.01 and 0.16 eV in PBEsol. Its other charges were started only there, and on another site its levels may differ.", "Only the nearest neighbours are listed, so longer bonds may be left out.", "The remaining notes are on the crystal's structure and ground state.", "The gap in r²SCAN is typically 20 to 30% too narrow, by our tests."], "caution": "Some of these results are doubtful; see the notes after them.", "values": {"host_band_gap_eV": 5.18, "stable_charges": null, "transition_levels": [{"charges": "+1/-1", "above_valence_band_eV": null, "below_conduction_band_eV": null}]}, "structure": {"cell": {"a": 5.738, "b": 8.539, "c": 9.095}, "sites": [["Al", "4a", 0, 0.0619, 0], ["Al", "4a", 0, 0.3986, 0.0804], ["Al", "8b", 0.2288, 0.3359, 0.7904], ["C", "4a", 0, 0.1952, 0.1747], ["O", "4a", 0, 0.1952, 0.8448], ["O", "4a", 0, 0.4418, 0.7008], ["O", "8b", 0.2449, 0.0652, 0.4661]], "relaxed_in": "r²SCAN", "starting_structure": "a measured one from the Crystallography Open Database"}, "ground_state": {"method": "r²SCAN", "program": "our DFT code", "energy_above_hull_meV_per_atom": 0, "magnetic_order": "none"}, "notes_on_the_results": {"notes": ["VASP then ran HSE06 on three of the defect's structures and on the perfect cell, with the atoms held. Those are the states that were stable in r²SCAN or might become so, and the hybrid hasn't tested any other charge. The valence-band top is the perfect cell's highest level, moved by r²SCAN's step from its k-point to the true top, and the gap of 5.2 eV is HSE06's by our DFT code.", "As the Fermi level rises through the gap, the defect's charge seems to go from +1 to −1. (+1/−1) isn't settled: at a charge of 0, the study in r²SCAN, with self-interaction taken out, traps its electron, and the hybrid binds it less than that study does, and by under 0.6 eV if at all, on a structure from that study. Whatever that state's energy, the charges +1 and −1 cross 4.77 eV above the valence-band top and 0.41 eV below the conduction-band bottom, so the donor level is at least that deep. The charge of −1 may not be stable at all, since the state at a charge of 0 may lie lower.", "Counting from the valence-band top, the study from r²SCAN's energies, in the same gap, has (+1/0) at 4.47 eV; (0/−1) unsettled at 5.06 eV. That study's energy at a charge of 0 isn't plain r²SCAN's, whose self-interaction tends to spread a carrier. The trapped electron's energy is taken from its orbital, as calculated in the same structure without that carrier. Not all of that study's levels are settled.", "At a charge of +1, it has 3 O at 1.68 to 1.73 Å and 1 C at 1.79 Å, where Al had 3 O at 1.79 to 1.85 Å and 1 C at 1.90 Å. At a charge of −1, it has 2 O at 1.79 Å and 1 C at 1.85 Å, where Al had 3 O at 1.79 to 1.85 Å and 1 C at 1.90 Å, and one O atom has moved 1.2 Å away from the defect's site.", "With self-interaction taken out, the study in r²SCAN traps an electron 0.72 eV from the conduction-band bottom, at a charge of 0. Methods can differ by half an eV or more on such a carrier, even on one structure.", "These further numbers aren't settled. A state at a charge of 0 isn't counted, since a carrier is bound less than in r²SCAN with its self-interaction taken out. If it is counted, then by HSE06's own states, at +1, 0 and −1, (+1/0) lies 0.01 eV inside the conduction band.", "HSE06 often makes so wide a gap too narrow, by a few tenths of an eV or, in the widest, by over 2 eV, so levels may lie further from one edge or both than is given, and one just inside the true gap may be missed."]}, "run_times": {"this_property": ["Our DFT code, r²SCAN single point (18 atoms, 48 k-points): 21 s on 4 vCPUs (Intel Xeon).", "Our DFT code, HSE06 single point with band energies (18 atoms, 32 k-points, bands at 2 k-points): 55 s on 16 vCPUs (Intel Xeon).", "Our DFT code, r²SCAN single point with band energies (18 atoms, 108 k-points, bands at 4 k-points): 9 s on 4 vCPUs (AMD EPYC).", "Our DFT code, r²SCAN DFPT Γ-point phonons, permittivity and Born charges with their ground state (18 atoms, 48 k-points, further k-points of its own for the field's response): 18 s on 16 vCPUs (AMD EPYC).", "pydefect, finite-size charge corrections, 17 runs: 2 to 4 s each on 4 vCPUs (AMD EPYC), summing to 45 s.", "Its runs, timed or not, include those on the perfect crystal, and the semilocal search for the defect's structures."]}}